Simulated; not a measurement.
{"formula": "AgTaS3", "space_group": "Cmcm", "property": "point defect", "of": {"defect": "P on S's site", "site": ["S", "8f", 0, 0.3266, 0.5707]}, "method": {"name": "r²SCAN supercell at one k-point, searched from several starting structures in PBEsol, corrected for its size, and set against HSE06's band edges", "program": "VASP 6.6.1, with our DFT code for the band edges and the permittivity, and pydefect 0.10.1 for the correction", "known_error": "Twenty-four acceptors' levels were 0.26 eV from measured ones on average, and mostly too deep; formation energies were 0.5 eV off for Schottky and Frenkel pairs, nearly all in halides, and a like calculation of neutral oxygen vacancies was 0.8 eV off; those tests had no host whose gap r²SCAN closes."}, "notes": ["Charges from +3 to −1 were calculated, in a supercell of 50 atoms whose images lie 10.3 Å apart. There, at one mean-value k-point, away from Γ, VASP relaxed 15 defect structures with PBEsol, and then, with r²SCAN, the best at each charge that the defect held. A relaxation stops, often at its first step in the second functional, once it is predicted to gain under 4 meV more in the first or 8 meV in the second, and that gain is counted. One that runs out of steps may have up to 50 meV left. The size correction (after Kumagai and Oba) uses a static permittivity of 12 to 20 by axis, from our DFT code's perturbation theory with r²SCAN. That functional gives this crystal next to no gap, so the permittivity is a rough one, from a coarse k-mesh that avoids the points of high symmetry, and with the response to a field in HSE06. Of two sites it is on the one that is lowest at a charge of −1, by 0.10 eV in PBEsol. Its other charges were started only there, and on another site its levels may differ.", "The values leave out spin–orbit coupling.", "The remaining notes are on the crystal's structure and ground state.", "A real form can lie above another if it is made at high pressure or temperature. DFT can also misrank two forms, as r²SCAN puts rutile above anatase, and hcp Co above bcc.", "r²SCAN puts Cu's and Ag's filled d levels too high, so such a compound's gap is typically 0.6 to 1.1 eV too narrow, and can close."], "caution": "Some of these results are doubtful; see the notes after them.", "values": {"host_band_gap_eV": 0.39, "stable_charges": [1, -1], "further_charges_may_be_stable": true, "transition_levels": [{"charges": "+1/-1", "above_valence_band_eV": 0.33, "below_conduction_band_eV": 0.05}], "formation_energy_with_fermi_level_at_valence_band_top_eV": {"+2": 2.51, "+1": 1.76, "-1": 2.43}, "formation_energy_with_fermi_level_in_mid_gap_eV": 1.96, "growth_for_these_energies": {"favours_the_defect": "most", "chemical_potentials_from_elements_at_0_K_eV": {"P": -0.76, "S": -0.18}, "in_equilibrium_with": ["solid TaS₃", "solid AgTa₄S₈ (structure by analogy)", "solid Ag₃TaS₄ (structure by analogy)", "solid Ag₃PS₄ from the Materials Project"]}}, "structure": {"cell": {"a": 3.387, "b": 14.139, "c": 7.781}, "sites": [["Ag", "4a", 0, 0, 0], ["Ta", "4c", 0, 0.2627, 0.25], ["S", "4c", 0, 0.8962, 0.25], ["S", "8f", 0, 0.3266, 0.5707]], "relaxed_in": "r²SCAN", "starting_structure": "a measured one from the Crystallography Open Database"}, "ground_state": {"method": "r²SCAN", "program": "our DFT code", "energy_above_hull_meV_per_atom": 11, "magnetic_order": "none"}, "notes_on_the_results": {"notes": ["Aligned by the mean electrostatic potential, HSE06's valence-band top lies 0.32 eV below r²SCAN's, and its conduction-band bottom 0.07 eV above r²SCAN's, whose gap is 0.00 eV with the supercell's settings. Since its bands meet or nearly do, r²SCAN's edges needn't be the same states as HSE06's, so whatever rests on them is rough. Unless it is said below, a deep level stays put while those edges move, so its depth changes by that edge's shift.", "The level (+1/−1) takes more than one electron at once, but there the charge 0 lies 0.03 eV higher by a hydrogen-like estimate, so near that a negative U isn't shown.", "At a charge of −1, it has 3 Ta at 2.54 to 2.63 Å, 2 Ag at 2.66 Å and 3 S at 2.83 to 2.88 Å, where S had 3 Ta at 2.53 to 2.65 Å, 3 S at 2.79 to 2.96 Å and 2 Ag at 3.03 Å. At a charge of +1, it has 1 S at 2.11 Å, 2 Ta at 2.56 Å and 2 Ag at 2.69 Å, where S had 3 Ta at 2.53 to 2.65 Å, 3 S at 2.79 to 2.96 Å and 2 Ag at 3.03 Å (of which 1 Ta is now 3.28 Å away and 2 S are now 3.28 Å away), and lies 0.5 Å off the site.", "At a charge of +2, where it isn't stable, the last carriers may be the band's own, which only so small a cell holds near the defect. The level (+1/−1) lies so near the conduction-band bottom that the charge −1 may not be stable. Only the nearest neighbours are listed, so longer bonds may be left out.", "The remaining notes are on the crystal's structure and ground state.", "The crystal lies 11 meV per atom above another structure of this formula, one from our own calculations in space group P-1."]}, "run_times": {"this_property": ["Our DFT code, r²SCAN single point (10 atoms, 60 k-points): 10 s on 4 vCPUs (Intel Xeon).", "Our DFT code, HSE06 single point with band energies, 2 runs (10 atoms, 80 k-points): 31 s (bands at 1 k-point) and 58 s (bands at 6 k-points) on 16 vCPUs (AMD EPYC).", "Our DFT code, HSE06 single point (10 atoms, 80 k-points): 23 s on 16 vCPUs (AMD EPYC).", "Our DFT code, r²SCAN single point with band energies (10 atoms, 108 k-points, bands at 4 k-points): 14 s on 4 vCPUs (Intel Xeon).", "Our DFT code, r²SCAN DFPT permittivity and Born charges with their ground state, stopped by an error (10 atoms, 60 k-points): 3.4 min on 16 vCPUs (Intel Xeon).", "Our DFT code, HSE06 DFPT permittivity and Born charges with their ground state (10 atoms, 60 k-points): 7.6 min on 32 vCPUs (AMD EPYC).", "Our DFT code, r²SCAN DFPT Γ-point phonons with their ground state (10 atoms, 60 k-points): 8.9 min on 16 vCPUs (Intel Xeon).", "pydefect, finite-size charge corrections, 15 runs: 1 to 3 s each on 4 vCPUs, summing to 30 s.", "Its runs, timed or not, include those on the perfect crystal, and any on an element, but not those behind its hull of competing phases."]}}